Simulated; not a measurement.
{"film": "amorphous In–Ga–Zn oxide (In:Ga:Zn = 2:3:1)", "defect": "one added H", "method": "Plane-wave PAW DFT in VASP 6.6.1, with the potentials In_d, Ga_d_GW, Zn, O and H, at 450 eV, in a periodic amorphous cell of about 72 metal atoms, made self-consistent at the one k-point (¼, ¼, ¼). Each run begins with a rough one in PBEsol, which in a charged cell gives a BRMIX warning, as it starts from neutral atoms. Every run is a single point at a structure that r²SCAN relaxed in our DFT code, in a cell that a learned potential had quenched. A defect's structure is a minimum from a search about one site. It needn't be the lowest there, nor its charge the stable one. The cell has one defect for about 100 O, and a uniform background cancels any charge. Its O are matched to the perfect film's by the least movement, which also names any vacant site, and a distance from the defect is from the nearest of that site and its H. r²SCAN and LAK are meta-GGAs, and HSE06 is a screened hybrid. A quadrupole coupling, as NMR sees it, is C_Q = eQV_zz/h, where V_zz is the largest principal value in size of the electric field gradient at the nucleus, with the atoms at rest and no spin. η is that tensor's asymmetry, from 0 to 1, and near 1 the sign of C_Q means little. Q is 2.85783 for ²H, −25.58 for ¹⁷O, 772 for ¹¹⁵In, 107 for ⁷¹Ga and 122 for ⁶⁷Zn, in mb (Pyykkö, Mol. Phys. 116, 1328, 2018), the last good to 8%. The cores are frozen, so their polarisation is left out. The atoms described are any H, any hydroxyl's O, the nearest metal to any H on metal and, where electrons are trapped, the nearby metal or pair of metals whose spheres gain most s electrons in r²SCAN. Beside an H, those must also match the metals that hold the electrons in our DFT code. If that leaves no O or no metal, the most changed one is added, which is that within 4 Å whose 1s level the defect moves most, up or down. In, Ga and Zn count as bonded to O within 2.65, 2.35 and 2.5 Å, and to H within 2.45, 2.2 and 2.25, and H to O within 1.3.", "film's_making": "The film is modelled by 8 cubic, periodic and stoichiometric cells of 174 atoms, with no surface and no hydrogen of their own. A learned potential cooled each from a melt, at 10 K/ps from 1,900 to 700 K, at no pressure. r²SCAN relaxed the cells to zero pressure, though a cube keeps a shear stress of about 1 GPa, and aged them: it put a vacancy (neutral, and +2) or a proton at each O, or a hydride beside each metal atom, relaxed, undid that and relaxed again, and kept any form that was over 0.04 eV lower with no O–O or metal–metal bond. A wider search can still find lower ones. A sputtered or ALD film isn't made so, and its structure may differ.", "known_errors": "Against PySCF's r²SCAN with all electrons in 11 small molecules, the gradients at In, Ga and Zn were on average 10 to 12% too small with the usual potentials, and 2 to 4% with semicore ones, which free the next s and p shells. With either they were about 4% too small at O, and 3% too large at H. In four cells of amorphous InGaZnO₄, semicore potentials raised In's by 10%, Ga's by 9% and Zn's by 4%. No value here is corrected for that. In five defects' cells with the usual potentials, a cutoff of 600 eV or four k-points moved an element's in r²SCAN by under 1% on average. No larger cell was tried, and no second code has repeated a film.", "lab_check": "Against seven measured couplings of Zn, Ga and O in crystalline oxides and hydroxides, r²SCAN's median miss was 20%, which misses our bar of 15%, LAK's 20% and HSE06's 18%. r²SCAN's were 20 to 26% too small at three Ga, 43% at the one Zn, and up to 17% too large at three O. With semicore potentials, which we tried afterwards, its median miss was 18%. We found none at In or H, or in a film.", "series": "Quadrupole couplings: added H atoms in amorphous In–Ga–Zn oxide (In:Ga:Zn = 2:3:1)", "cell": {"name": "cell 2, site 158", "atoms_with_no_defect": "In24 Ga36 Zn12 O102", "side_Å": 12.98, "film's_density_g/cm³": 5.81}, "charge": "−1", "hydrogen_is": "a hydroxyl", "atoms_within_4_Å_of_the_defect_or_described_below,_by_their_numbers_in_this_cell,_xyz_in_Å": "H 174: 0.00 0.00 0.00; O 151: -0.57 -0.50 -0.64; O 158: 0.71 1.25 0.78; Zn 65: 0.20 -0.68 -2.44; O 97: -2.01 1.46 0.81; Ga 43: -0.55 2.54 0.39; O 127: 1.99 0.20 -1.79; In 4: -2.36 0.70 -1.24; O 146: 2.17 -1.75 0.64; In 0: -1.42 -2.48 -0.24; O 150: -1.03 2.40 -1.39; In 1: 2.69 1.42 0.07; In 23: 0.83 0.96 2.92; Ga 30: 2.69 -1.53 -1.15; Ga 32: 0.90 -3.14 0.97; O 144: -3.16 -1.18 -0.62; O 87: -1.53 -0.13 -3.10; O 78: 2.80 0.64 2.16; O 88: 1.42 -2.28 -2.48; O 149: -2.06 -1.42 3.08; O 89: -1.06 1.23 3.63", "about_this_form": ["The perfect film here is a lower form of the cell, to which the search for this defect led.", "Its H is bonded as at charge +1, and metals nearby trap the two further electrons. Except in Ga-rich films with no In, such forms nearly always lie over their site's form at +1 in HSE06, even with the Fermi level at the conduction edge.", "The film doesn't go back once this defect is undone, so its changes include a lasting rearrangement."], "nuclei": [{"nucleus": "²H of atom 174", "is": "a hydroxyl's H", "neighbours_(and_how_many_O_each_metal_has)": "nearest O at 0.992 and 1.64 Å; its O has Zn at 1.96 Å (4 O), In at 2.20 Å (4 O), In at 2.23 Å (6 O)", "C_Q_MHz": {"r²SCAN": 0.209, "LAK": 0.207, "HSE06": 0.21}, "η": {"r²SCAN": 0.01, "LAK": 0.01, "HSE06": 0.01}}, {"nucleus": "¹⁷O of atom 151", "is": "a hydroxyl's O", "neighbours_(and_how_many_O_each_metal_has)": "Zn at 1.96 Å (4 O), In at 2.20 Å (4 O), In at 2.23 Å (6 O); H at 0.992 Å", "from_the_defect_Å": 0.99, "in_the_perfect_film": "Ga at 1.85 Å (4 O), Zn at 2.04 Å (5 O), In at 2.10 Å (5 O)", "moved_from_there_Å": 1.75, "in_the_perfect_film_in_r²SCAN": {"C_Q_MHz": 5.42, "η": 0.86}, "C_Q_MHz": {"r²SCAN": -4.71, "LAK": -4.97, "HSE06": -4.8}, "η": {"r²SCAN": 0.14, "LAK": 0.11, "HSE06": 0.1}}, {"nucleus": "⁷¹Ga of atom 32", "is": "a metal with a share of the trapped electrons", "neighbours": "O at 1.86, 1.92 and 1.94 Å; nearest metal In at 2.70 Å", "from_the_defect_Å": 3.41, "in_the_perfect_film": "O at 1.85, 1.85, 1.86 and 1.91 Å; nearest metal Ga at 3.12 Å", "moved_from_there_Å": 0.18, "s_electrons_gained_in_r²SCAN": 0.12, "in_the_perfect_film_in_r²SCAN": {"C_Q_MHz": -12.8, "η": 0.64}, "C_Q_MHz": {"r²SCAN": -17.6, "LAK": -19.2, "HSE06": -18.6}, "η": {"r²SCAN": 0.17, "LAK": 0.14, "HSE06": 0.16}}, {"nucleus": "¹¹⁵In of atom 0", "is": "a metal with a share of the trapped electrons", "neighbours": "O at 2.13, 2.20, 2.21 and 2.32 Å; nearest metal Ga at 2.70 Å", "from_the_defect_Å": 2.87, "in_the_perfect_film": "O at 2.10, 2.11, 2.15, 2.16 and 2.30 Å; nearest metal Zn at 2.94 Å", "moved_from_there_Å": 0.94, "s_electrons_gained_in_r²SCAN": 0.1, "in_the_perfect_film_in_r²SCAN": {"C_Q_MHz": -143, "η": 0.56}, "C_Q_MHz": {"r²SCAN": -224, "LAK": -235, "HSE06": -247}, "η": {"r²SCAN": 0.05, "LAK": 0.05, "HSE06": 0.06}}], "other_atoms_within_4_Å": {"columns": "the atom (and its neighbours), its distance from the defect in Å, C_Q in MHz in the perfect film in r²SCAN, the same here in r²SCAN, LAK and HSE06, and η here in r²SCAN", "rows": ["O 158 (In2Ga) 1.64 4.55 3.64 3.49 3.80 0.52", "Zn 65 (4 O, was 5 O) 2.54 -17.6 22.2 22.5 -23.0 0.96", "O 97 (InGa2) 2.62 5.10 4.90 4.61 5.07 0.41", "Ga 43 (4 O) 2.63 23.7 -19.9 -19.9 -20.9 0.98", "O 127 (InGa2Zn) 2.68 2.58 -2.06 -1.98 -2.14 0.53", "In 4 (6 O, was 5 O) 2.76 -176 -112 -111 -117 0.53", "O 146 (Ga3) 2.86 5.59 5.35 4.99 5.55 0.02", "O 150 (InGa2) 2.95 5.11 4.83 4.39 5.12 0.43", "In 1 (6 O) 3.04 -200 -197 -195 -207 0.80", "In 23 (5 O) 3.18 -304 -316 -312 -335 0.64", "Ga 30 (5 O) 3.30 18.4 17.2 17.2 17.7 0.39", "O 144 (In2Ga) 3.43 4.83 4.91 4.54 5.18 0.65", "O 87 (InGaZn) 3.46 6.60 5.77 5.42 5.94 0.19", "O 78 (In2Ga2) 3.59 -2.90 -3.08 -2.97 -3.18 0.90", "O 88 (Ga3Zn) 3.66 -2.62 -2.27 -2.18 -2.38 0.41", "O 149 (In2Ga) 3.97 -4.03 -3.73 -3.54 -3.89 0.91", "O 89 (In2Zn) 3.98 4.30 4.44 4.10 4.65 0.38"]}, "run_times": ["r²SCAN ground state, with core levels and field gradients, in VASP, 2 runs (174 to 175 atoms): 529 to 635 s each on 16 vCPUs (AMD EPYC, Intel Xeon).", "LAK ground state, with core levels and field gradients, in VASP (175 atoms): 715 s on 16 vCPUs (Intel Xeon).", "HSE06 ground state, with core levels and field gradients, in VASP (175 atoms): 3,217 s on 16 vCPUs (Intel Xeon)."]}